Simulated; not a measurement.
{"formula": "KBa2Cr2F11", "space_group": "I4/mmm", "property": "band gap", "method": {"name": "HSE06, without phonons or spin–orbit coupling", "program": "dft", "known_error": "In our tests on 44 magnetic insulators of 3d metals, HSE06 missed the measured gap, mostly an edge of absorption, by 0.7 eV on average, and was usually too wide."}, "notes": ["Excitations within a partly filled d shell can absorb light far below this gap.", "Coordinates of k are in the reciprocal axes of the conventional cell.", "The remaining notes are on the crystal's structure and ground state.", "r²SCAN+U can choose the wrong magnetic order, or give one to a crystal that really has none."], "values": {"band_gap_eV": 5.88, "gap_type": "indirect", "valence_top_at": "zone-boundary point k = (0.5, 0.5, 0.5)", "conduction_bottom_at": "zone-boundary point k = (0, 0, 1)", "least_direct_gap_eV": 5.97, "least_direct_gap_at": "zone-boundary point k = (0, 0, 1)", "sizes_of_the_largest_moments_within_atomic_spheres_μB": {"Cr": 2.4}}, "structure": {"cell": {"a": 5.878, "c": 15.277}, "sites": [["K", "2a", 0, 0, 0], ["Ba", "4d", 0, 0.5, 0.25], ["Cr", "4e", 0, 0, 0.3766], ["F", "2b", 0, 0, 0.5], ["F", "4e", 0, 0, 0.2519], ["F", "16m", 0.2296, 0.2296, 0.3693]], "relaxed_in": "r²SCAN+U (U = 1 eV on Cr)", "starting_structure": "a calculated one, made by putting other elements into a structure from the Materials Project or the Crystallography Open Database and relaxing it with the learned potential PET-OMat"}, "ground_state": {"method": "r²SCAN+U", "program": "dft", "energy_above_hull_meV_per_atom": 27, "band_gap_eV": 4.1, "magnetic_order": "antiferromagnetic"}, "run_times": {"this_property": ["HSE06 single point with band energies (16 atoms, 32 k-points, bands at 3 k-points, spin-polarised): 64 s on 16 vCPUs (Intel Xeon)."]}}